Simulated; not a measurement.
{"formula": "Sr2TiO4", "space_group": "P2_1/c", "property": "phonon spectrum", "method": {"name": "harmonic phonons by finite displacements in r²SCAN", "program": "The DFT code for the forces and phonopy 4.13 for the interpolation, with our own scripts for the force constants and sums", "known_error": "In our tests of r²SCAN on insulators without moments, the highest optical frequency at Γ, without any longitudinal shift, was typically 1.3% from the measured one (91 crystals) and the entropy at 298 K 1.2% (62), with nine in ten within about 6 and 4%, but one soft polar mode was 30% too low."}, "notes": ["The force constants are from frozen waves at 8 distinct wavevectors, on a superlattice that is at least 11 Å across.", "The LO–TO splitting is from Born charges and ε∞ found by perturbation theory with r²SCAN.", "The optical frequencies at Γ are without the shift of the longitudinal modes.", "The sums over the modes are given whether or not the crystal survives to each temperature, and leave out anharmonicity and thermal expansion.", "An instability between the calculated wavevectors could be missed, as could a weak one to a uniform strain.", "The Debye temperature is that of a Debye spectrum with the same mean frequency, and can lie far from the usual one, which rests on the sound waves.", "The dispersion's lines are in the reciprocal axes of the conventional cell, and run from Γ up to the wave that doubles the primitive cell. A point with * is interpolated, which is least sure for the lowest branches, and can make a real mode imaginary. At ζ = 0 the longitudinal modes have their shift for that direction.", "Wavevectors q are in the reciprocal axes of the conventional cell.", "The remaining notes are on the crystal's structure and ground state.", "In a wide-gap oxide of Ti, V, Nb, Ta, Mo or W, the gap in r²SCAN is typically 0 to 15% below the measured edge of absorption, by our tests."], "structure": {"cell": {"a": 5.956, "b": 7.296, "c": 11.12, "beta": 116.27}, "sites": [["Sr", "4e", 0.0107, 0.0014, 0.2974], ["Sr", "4e", 0.2877, 0.6541, 0.5668], ["Ti", "4e", 0.3548, 0.2176, 0.5832], ["O", "4e", 0.1425, 0.1651, 0.1366], ["O", "4e", 0.2648, 0.5175, 0.0547], ["O", "4e", 0.2839, 0.1667, 0.9249], ["O", "4e", 0.3147, 0.7443, 0.7991]], "relaxed_in": "r²SCAN", "starting_structure": "a guess, made by putting other elements into another crystal's structure, and relaxing or resizing it with learned potentials"}, "values": {"has_imaginary_modes": false, "highest_frequency_cm-1": 859, "optical_frequencies_at_gamma_cm-1": [67, 78, 79, 85, 88, 90, 97, 101, 107, 111, 112, 115, 117, 121, 130, 132, 134, 135, 137, 140, 143, 151, 156, 159, 166, 173, 181, 184, 187, 191, 195, 196, 200, 201, 206, 209, 214, 216, 216, 218, 234, 240, 245, 247, 250, 285, 295, 304, 314, 322, 330, 331, 340, 346, 353, 355, 359, 361, 366, 376, 386, 389, 392, 393, 398, 665, 674, 676, 682, 683, 684, 710, 713, 722, 736, 759, 765, 778, 783, 792, 801], "highest_longitudinal_frequency_at_gamma_cm-1": 859, "frequencies_at_zone_boundary_cm-1": {"q = (0, 0, 1/2)": [42, 42, 47, 47, 84, 84, 92, 92, 99, 99, 105, 105, 109, 109, 118, 118, 122, 122, 129, 129, 135, 135, 144, 144, 150, 150, 159, 159, 170, 170, 182, 182, 196, 196, 203, 203, 212, 212, 215, 215, 221, 221, 234, 234, 246, 246, 252, 252, 297, 297, 303, 303, 333, 333, 342, 342, 346, 346, 362, 362, 370, 370, 378, 378, 389, 389, 396, 396, 671, 671, 678, 678, 693, 693, 719, 719, 745, 745, 773, 773, 781, 781, 801, 801], "q = (1/2, 0, 0)": [50, 59, 68, 74, 77, 78, 89, 92, 92, 98, 98, 101, 102, 105, 107, 118, 120, 121, 128, 130, 134, 135, 140, 148, 151, 153, 164, 166, 180, 184, 187, 193, 200, 202, 204, 205, 206, 213, 214, 216, 219, 226, 227, 229, 235, 249, 250, 253, 287, 288, 295, 300, 316, 318, 326, 328, 338, 346, 348, 360, 365, 370, 386, 391, 408, 410, 412, 414, 666, 685, 688, 688, 695, 696, 723, 724, 725, 744, 761, 769, 785, 786, 787, 818], "q = (0, 1/2, 0)": [58, 58, 66, 66, 74, 74, 93, 93, 104, 104, 107, 107, 112, 112, 131, 131, 132, 132, 140, 140, 145, 145, 152, 152, 160, 160, 170, 170, 179, 179, 182, 182, 190, 190, 198, 198, 200, 200, 208, 208, 221, 221, 231, 231, 240, 240, 259, 259, 296, 296, 308, 308, 326, 326, 334, 334, 350, 350, 358, 358, 361, 361, 370, 370, 380, 380, 392, 392, 668, 668, 678, 678, 683, 683, 719, 719, 747, 747, 758, 758, 790, 790, 840, 840], "q = (1/2, 0, 1/2)": [60, 60, 64, 64, 73, 73, 87, 87, 93, 93, 98, 98, 103, 103, 117, 117, 125, 125, 134, 134, 140, 140, 145, 145, 161, 161, 169, 169, 176, 176, 181, 181, 196, 196, 204, 204, 209, 209, 216, 216, 219, 219, 223, 223, 246, 246, 253, 253, 287, 287, 305, 305, 317, 317, 333, 333, 340, 340, 361, 361, 367, 367, 384, 384, 404, 404, 407, 407, 678, 678, 692, 692, 695, 695, 724, 724, 731, 731, 768, 768, 785, 785, 802, 802], "q = (1/2, 1/2, 0)": [68, 68, 79, 79, 88, 88, 93, 93, 98, 98, 105, 105, 110, 110, 119, 119, 126, 126, 134, 134, 142, 142, 160, 160, 161, 161, 166, 166, 178, 178, 191, 191, 193, 193, 198, 198, 205, 205, 213, 213, 224, 224, 230, 230, 236, 236, 258, 258, 294, 294, 307, 307, 316, 316, 331, 331, 343, 343, 349, 349, 353, 353, 373, 373, 389, 389, 408, 408, 671, 671, 685, 685, 703, 703, 718, 718, 739, 739, 761, 761, 800, 800, 813, 813], "q = (0, 1/2, 1/2)": [70, 70, 72, 72, 82, 82, 82, 82, 101, 101, 112, 112, 124, 124, 125, 125, 134, 134, 137, 137, 140, 140, 146, 146, 158, 158, 166, 166, 178, 178, 180, 180, 192, 192, 195, 195, 207, 207, 209, 209, 222, 222, 234, 234, 235, 235, 256, 256, 302, 302, 305, 305, 332, 332, 335, 335, 347, 347, 355, 355, 367, 367, 369, 369, 374, 374, 390, 390, 672, 672, 676, 676, 689, 689, 713, 713, 750, 750, 757, 757, 792, 792, 835, 835], "q = (1/2, 1/2, 1/2)": [77, 77, 78, 78, 84, 84, 85, 85, 92, 92, 110, 110, 110, 110, 115, 115, 135, 135, 136, 136, 152, 152, 152, 152, 164, 164, 173, 173, 174, 174, 185, 185, 193, 193, 195, 195, 200, 200, 219, 219, 222, 222, 224, 224, 234, 234, 258, 258, 300, 300, 310, 310, 320, 320, 334, 334, 347, 347, 347, 347, 361, 361, 362, 362, 387, 387, 399, 399, 677, 677, 680, 680, 709, 709, 715, 715, 748, 748, 753, 753, 800, 800, 812, 812]}, "dispersion_cm-1": {"(ζ, 0, 0)": {"ζ = 0": [0, 0, 0, 67, 78, 79, 85, 88, 90, 97, 101, 107, 111, 112, 115, 119, 121, 130, 132, 134, 135, 138, 143, 144, 151, 156, 162, 166, 173, 181, 184, 187, 191, 196, 199, 201, 206, 209, 211, 216, 217, 218, 234, 238, 245, 247, 250, 271, 286, 295, 304, 314, 322, 330, 331, 340, 346, 353, 355, 361, 364, 376, 380, 386, 389, 392, 393, 398, 665, 674, 681, 682, 683, 710, 713, 719, 736, 759, 765, 775, 778, 783, 792, 822], "ζ = 1/4*": [39, 44, 70, 72, 76, 80, 86, 87, 90, 101, 102, 104, 107, 109, 110, 115, 120, 127, 130, 133, 133, 136, 140, 144, 153, 155, 165, 167, 176, 178, 181, 189, 191, 195, 200, 204, 207, 210, 212, 214, 218, 218, 235, 236, 244, 248, 249, 257, 286, 296, 305, 310, 323, 326, 329, 334, 339, 345, 346, 366, 367, 374, 383, 387, 395, 399, 404, 408, 666, 683, 685, 686, 688, 699, 722, 722, 730, 750, 762, 772, 782, 784, 791, 820], "ζ = 1/2": [50, 59, 68, 74, 77, 78, 89, 92, 92, 98, 98, 101, 102, 105, 107, 118, 120, 121, 128, 130, 134, 135, 140, 148, 151, 153, 164, 166, 180, 184, 187, 193, 200, 202, 204, 205, 206, 213, 214, 216, 219, 226, 227, 229, 235, 249, 250, 253, 287, 288, 295, 300, 316, 318, 326, 328, 338, 346, 348, 360, 365, 370, 386, 391, 408, 410, 412, 414, 666, 685, 688, 688, 695, 696, 723, 724, 725, 744, 761, 769, 785, 786, 787, 818]}, "(0, ζ, 0)": {"ζ = 0": [0, 0, 0, 67, 79, 79, 85, 90, 90, 101, 101, 107, 111, 112, 115, 117, 121, 130, 132, 134, 136, 137, 140, 143, 153, 156, 159, 166, 174, 181, 184, 191, 195, 196, 200, 201, 206, 209, 214, 216, 217, 217, 234, 240, 244, 247, 250, 263, 285, 295, 305, 319, 322, 331, 331, 340, 346, 355, 355, 359, 361, 367, 376, 386, 392, 393, 398, 404, 665, 675, 676, 682, 683, 684, 710, 722, 736, 758, 759, 766, 778, 783, 801, 859], "ζ = 1/4*": [30, 35, 67, 70, 73, 81, 89, 96, 96, 100, 102, 105, 111, 114, 120, 120, 126, 132, 136, 139, 140, 142, 145, 153, 154, 159, 159, 169, 173, 180, 182, 185, 192, 195, 196, 197, 199, 209, 212, 214, 217, 222, 234, 235, 243, 249, 256, 257, 292, 293, 309, 314, 321, 329, 331, 341, 345, 352, 353, 359, 364, 367, 372, 375, 388, 389, 390, 399, 666, 672, 676, 681, 682, 685, 707, 732, 735, 757, 759, 759, 785, 787, 816, 855], "ζ = 1/2": [58, 58, 66, 66, 74, 74, 93, 93, 104, 104, 107, 107, 112, 112, 131, 131, 132, 132, 140, 140, 145, 145, 152, 152, 160, 160, 170, 170, 179, 179, 182, 182, 190, 190, 198, 198, 200, 200, 208, 208, 221, 221, 231, 231, 240, 240, 259, 259, 296, 296, 308, 308, 326, 326, 334, 334, 350, 350, 358, 358, 361, 361, 370, 370, 380, 380, 392, 392, 668, 668, 678, 678, 683, 683, 719, 719, 747, 747, 758, 758, 790, 790, 840, 840]}, "(0, 0, ζ)": {"ζ = 0": [0, 0, 0, 67, 78, 79, 85, 88, 90, 97, 101, 107, 111, 112, 115, 117, 121, 130, 132, 134, 135, 140, 143, 146, 151, 156, 166, 170, 173, 181, 184, 187, 191, 196, 200, 201, 206, 209, 214, 216, 217, 218, 234, 234, 245, 247, 250, 264, 286, 295, 304, 314, 322, 330, 340, 344, 346, 353, 355, 361, 366, 369, 376, 386, 389, 392, 393, 400, 665, 674, 677, 682, 683, 710, 713, 721, 736, 759, 765, 777, 778, 783, 792, 808], "ζ = 1/4*": [22, 24, 47, 59, 66, 87, 89, 90, 96, 96, 103, 107, 111, 111, 117, 118, 121, 130, 131, 132, 134, 139, 144, 146, 150, 153, 156, 168, 171, 177, 182, 182, 194, 196, 200, 203, 211, 213, 215, 215, 218, 220, 232, 235, 245, 247, 248, 261, 289, 297, 303, 310, 325, 334, 340, 342, 346, 351, 356, 364, 366, 369, 377, 384, 387, 392, 395, 397, 667, 673, 677, 681, 686, 703, 717, 720, 739, 754, 769, 776, 779, 782, 795, 806], "ζ = 1/2": [42, 42, 47, 47, 84, 84, 92, 92, 99, 99, 105, 105, 109, 109, 118, 118, 122, 122, 129, 129, 135, 135, 144, 144, 150, 150, 159, 159, 170, 170, 182, 182, 196, 196, 203, 203, 212, 212, 215, 215, 221, 221, 234, 234, 246, 246, 252, 252, 297, 297, 303, 303, 333, 333, 342, 342, 346, 346, 362, 362, 370, 370, 378, 378, 389, 389, 396, 396, 671, 671, 678, 678, 693, 693, 719, 719, 745, 745, 773, 773, 781, 781, 801, 801]}}, "density_of_states": {"bin_width_cm-1": 50, "percent_of_modes": [1, 11, 16, 14, 13, 4, 10, 10, 1, 0, 0, 0, 0, 7, 5, 5, 2, 0]}, "mean_frequency_cm-1": 312, "mean_frequency_by_element_cm-1": {"Sr": 135, "Ti": 392, "O": 380}, "debye_temperature_of_the_mean_frequency_K": 598, "widest_gap_cm-1": 249, "branch_groups": [{"branches": 48, "range_cm-1": [0, 271], "kinetic_energy_percent": {"Sr": 49, "O": 39, "Ti": 12}}, {"branches": 20, "range_cm-1": [280, 416], "kinetic_energy_percent": {"O": 86, "Ti": 12}}, {"branches": 16, "range_cm-1": [665, 859], "kinetic_energy_percent": {"O": 74, "Ti": 25}}], "zero_point_energy_meV_per_atom": 58.0, "vibrational_free_energy_meV_per_atom": {"50 K": 58, "100 K": 55, "200 K": 43, "298 K": 22, "600 K": -79, "1000 K": -270}, "vibrational_entropy_J_per_K_mol_atoms": {"50 K": 1.9, "100 K": 7.0, "200 K": 16.6, "298 K": 24.0, "600 K": 39.4, "1000 K": 51.6}, "isochoric_heat_capacity_J_per_K_mol_atoms": {"50 K": 4.3, "100 K": 10.6, "200 K": 17.0, "298 K": 20.1, "600 K": 23.4, "1000 K": 24.3}, "isochoric_specific_heat_at_298_K_J_per_g_K": 0.489, "mean_on_site_force_constant_N_per_m": {"Sr": 114, "Ti": 608, "O": 183}, "rms_displacement_along_one_axis_at_298_K_Å": {"Sr": 0.089, "Ti": 0.073, "O": 0.105}, "rms_displacement_along_one_axis_at_0_K_Å": {"Sr": 0.041, "Ti": 0.039, "O": 0.064}, "rms_displacement_by_axis_at_298_K_Å": {"Sr": {"a": 0.093, "b": 0.083, "c": 0.091}, "Ti": {"a": 0.074, "b": 0.069, "c": 0.077}, "O": {"a": 0.106, "b": 0.104, "c": 0.11}}}, "measured": ["Measured on Sr2TiO4 (I4/mmm): heat capacity 34.34 cal/(mol K) (298 K).", "Measured on Sr2TiO4 (I4/mmm): heat capacity 144 J/(mol K) (298 K).", "Measured on Sr2TiO4 (I4/mmm): highest zone-centre phonon 578 cm⁻¹ (powder, Raman).", "Measured on Sr2TiO4 (tetragonal, I4/mmm): standard entropy 159 J/(mol K) (298 K).", "Measured on Sr2TiO4 (I4/mmm): standard entropy 163.72 J/(mol K) (298 K).", "Measured on Sr2TiO4 (I4/mmm): standard entropy 38 cal/(mol K) (298.16 K, low-temperature calorimetry)."], "ground_state": {"method": "r²SCAN", "program": "dft", "energy_above_hull_meV_per_atom": 34, "magnetic_order": "none"}, "notes_on_the_results": {"notes": ["The zone's boundary is listed only where a wave doubles the cell. The softest mode there has 63% of its kinetic energy on Sr, 22% on O and 15% on Ti, and moves the atoms mostly along a.", "The remaining notes are on the crystal's structure and ground state.", "The crystal lies 34 meV per atom above another structure of this formula, a measured one (COD 1517788) in space group I4/mmm."]}, "run_times": {"this_property": ["r²SCAN single point (28 atoms, 32 k-points): 29 s on 4 vCPUs (AMD EPYC).", "r²SCAN single point, 189 runs: from 11 s (28 atoms, 32 k-points) to 1.8 min (56 atoms, 16 k-points) on 16 vCPUs, summing to 80 min.", "r²SCAN DFPT permittivity and Born charges with their ground state (28 atoms, 24 k-points, further k-points of its own for the field's response): 26 s on 16 vCPUs (AMD EPYC).", "phonopy, phonon spectrum and thermal properties from given force constants (28 atoms): 18 s on 4 vCPUs (Intel Xeon).", "phonopy, phonon density of states from given force constants (28 atoms): 5 s on 4 vCPUs (Intel Xeon).", "phonopy, phonon dispersion from given force constants (28 atoms): 2 s on 4 vCPUs (Intel Xeon).", "Together these used 22 vCPU-hours."]}}